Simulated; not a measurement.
{"formula": "LiCr2TiSe6", "space_group": "P-3m1", "property": "band gap", "method": {"name": "HSE06, without phonons or spin–orbit coupling", "program": "dft", "known_error": "In our tests HSE06 left no gap in two magnets that are measured to have one of about 1 eV or more."}, "notes": ["The calculation keeps the crystal's symmetry, so it could miss a gap that needs orbitals or charges to order, or atoms to pair.", "The remaining notes are on the crystal's structure and ground state.", "Without a U, r²SCAN+rVV10 can turn an insulating sulfide or selenide with moments into a metal, as r²SCAN did GaV₄S₈ in our tests, though most such metals had no gap in HSE06 either.", "r²SCAN+rVV10 can give a metal moments that are too large, or that the real one lacks, and can choose the wrong order."], "caution": "The crystal's structure or ground state is in some doubt; see the notes after the results.", "values": {"band_gap_eV": 0.0}, "structure": {"cell": {"a": 3.583, "c": 17.958}, "sites": [["Li", "1a", 0, 0, 0], ["Cr", "2c", 0, 0, 0.1786], ["Ti", "1b", 0, 0, 0.5], ["Se", "2d", "1/3", "2/3", 0.0958], ["Se", "2d", "1/3", "2/3", 0.4165], ["Se", "2d", "1/3", "2/3", 0.7448]], "relaxed_in": "r²SCAN+rVV10", "starting_structure": "a calculated one, made by putting other elements into a structure from the Materials Project or the Crystallography Open Database and relaxing it with the learned potential PET-OMat"}, "ground_state": {"method": "r²SCAN+rVV10", "program": "dft", "energy_above_hull_meV_per_atom": 22, "band_gap_eV": 0.0, "magnetic_order": "antiferromagnetic", "kind_of_order_is_decided_in_this_method": false}, "notes_on_the_results": {"notes": ["The remaining notes are on the crystal's structure and ground state.", "The crystal's relaxation moved far from the starting structure.", "The magnetic order is undecided, since the lowest states are too close to rank with confidence."]}, "run_times": {"this_property": ["HSE06 single point with band energies, 2 runs (20 atoms, 64 k-points, bands at 6 k-points, spin-polarised): 1.8 to 5.2 min each on 32 vCPUs.", "PBEsol+U single point, 6 runs (20 atoms, 16 k-points, spin-polarised): 20 to 48 s each on 4 vCPUs (Intel Xeon), summing to 3.6 min.", "PBEsol+U search for the lowest filling of the orbitals (20 atoms, 16 k-points, spin-polarised, light settings): 35 s on 4 vCPUs (Intel Xeon).", "Together these used 4.0 vCPU-hours."]}}